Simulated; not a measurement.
{"formula": "Sc4Ni3C5", "space_group": "C2/m", "property": "relaxed structure and formation energy", "method": {"name": "r²SCAN", "program": "dft", "known_error": "On alloys and other crystals with few anions or none in our tests, it missed measured formation enthalpies by 0.05 eV per atom and volumes by 1.5% on average. Its competing phases and elements may have used any of our builds. Put on one zero, their energies agreed within 0.13 meV per atom in nine of ten, but about one magnetic run in fifty ended in another state."}, "notes": ["A learned potential took the relaxation's first steps, and DFT finished it. No distortion of lower symmetry was looked for, except any that an order of spins or orbitals brings, so the crystal may be unstable against one.", "The hull is built from a list of measured and predicted phases of these elements, in the same method. Most of those were relaxed by a learned potential and then loosely by DFT, which in a few left the potential's cell as it was.", "In our tests the cohesive energies of 22 transition metals missed by 0.4 eV per atom on average, and a compound carries its elements' errors in proportion.", "The states at the Fermi level are averaged over about 0.1 eV.", "A label such as Sc1 counts that element's sites, in the structure's order.", "The formation energy is relative to hcp Sc (ferromagnetic in r²SCAN, unlike the real metal; the moments lower that metal by about 40 meV per Sc atom), ferromagnetic fcc Ni and graphite.", "Our list of phases has no other structure of this formula, so none was compared."], "values": {"formation_energy_eV_per_atom": -0.4, "energy_above_hull_meV_per_atom": 100, "cohesive_energy_eV_per_atom": 6.08, "band_gap_eV": 0.0, "states_at_fermi_level_per_eV_per_atom": 0.37, "unenhanced_sommerfeld_coefficient_mJ_per_K2_per_mol_of_atoms": 0.86, "density_g_per_cm3": 4.59, "volume_Å3_per_atom": 12.54, "magnetic_order": "none", "dimensions_of_bonding": 3, "is_polar": false, "nearest_neighbours_Å": {"C–C": 1.35, "Ni–C": 1.76, "Sc–C": 2.16}, "neighbours": {"Sc1": "7 C (3 at 2.16 to 2.40 and 4 at 2.72 to 2.85 Å), 2 Ni at 2.74 Å and 9 Sc at 3.23 to 3.55 Å [1 more Ni at 3.34 Å]", "Sc2": "5 C (1 at 2.35, 2 at 2.38 and 2 at 2.41 Å), 6 Ni at 2.79 to 3.15 Å and 8 Sc at 3.23 to 3.67 Å", "Ni1": "2 C at 1.76 Å (180° apart), 4 Ni at 2.53 Å and 4 Sc at 2.94 Å", "Ni2": "2 C at 1.81 and 1.82 Å (180° apart), 2 Ni at 2.53 Å and 6 Sc at 2.74 to 3.15 Å", "C1": "4 Ni (2 at 1.76 and 2 at 1.82 Å) and 2 Sc at 2.35 Å", "C2": "1 C at 1.35 Å and 5 Sc (1 at 2.16, 2 at 2.40 and 2 at 2.41 Å)", "C3": "1 C at 1.35 Å, 1 Ni at 1.81 Å (C–C–Ni 149°) and 4 Sc (2 at 2.38 and 2 at 2.72 Å)"}, "lowest_mixture_of_other_formulas": [{"formula": "Sc4Ni2C5", "space_group": "Pmm2", "share_of_atoms": 0.733, "formation_energy_eV_per_atom": -0.539, "structure_is_by_analogy": true}, {"formula": "ScNiC2", "space_group": "Amm2", "share_of_atoms": 0.167, "formation_energy_eV_per_atom": -0.39, "structure_is_by_analogy": true}, {"formula": "ScNi3", "space_group": "R-3m", "share_of_atoms": 0.1, "formation_energy_eV_per_atom": -0.401, "structure_is_by_analogy": true}], "energy_above_that_mixture_meV_per_atom": 100}, "structure": {"cell": {"a": 10.807, "b": 3.515, "c": 8.903, "beta": 117.12}, "sites": [["Sc", "4i", 0.107, 0, 0.4159], ["Sc", "4i", 0.2586, 0, 0.8238], ["Ni", "2a", 0, 0, 0], ["Ni", "4i", 0.4465, 0, 0.167], ["C", "2b", 0, 0.5, 0], ["C", "4i", 0.2914, 0, 0.3803], ["C", "4i", 0.3941, 0, 0.3334]], "relaxed_in": "r²SCAN", "before_relaxation": {"source": "a calculated one from the Alexandria database", "space_group": "C2/m", "cell": {"a": 10.831, "b": 3.539, "c": 8.963, "beta": 117.37}, "sites": [["Sc", "4i", 0.1067, 0, 0.4167], ["Sc", "4i", 0.2588, 0, 0.8229], ["Ni", "2a", 0, 0, 0], ["Ni", "4i", 0.446, 0, 0.1674], ["C", "2b", 0, 0.5, 0], ["C", "4i", 0.2907, 0, 0.3807], ["C", "4i", 0.3945, 0, 0.3355]]}}, "notes_on_the_results": {"notes": ["Through its 7 C, Sc1 shares faces with 4 Sc, edges with 7 Sc, and corners with 4 Sc. Through its 5 C, Sc2 shares a face with 1 Sc, edges with 5 Sc, and corners with 5 Sc (Sc–C–Sc 102 to 180°). That count leaves out Ni.", "No lower state came from starting with parallel or opposed spins."]}, "run_times": {"relaxation_and_ground_state": ["The learned potential PET-OMat, first guess at the structure, which DFT may not use (12 atoms): 10 s on 4 vCPUs (AMD EPYC).", "r²SCAN single point, 3 runs (12 atoms): from 11 s to 14 s (both of those: 240 k-points, light settings) on 4 vCPUs (Intel Xeon), summing to 39 s.", "r²SCAN single point, 10 runs: from 7 s (12 atoms, 240 k-points, spin-polarised, light settings) to 30 s (24 atoms, 120 k-points, spin-polarised, light settings) on 16 vCPUs, summing to 2.5 min.", "r²SCAN relaxation (12 atoms, 288 k-points, 7 steps): 15 s on 16 vCPUs (Intel Xeon).", "r²SCAN single point with band energies (12 atoms, 288 k-points, bands at 424 k-points): 31 s on 16 vCPUs (Intel Xeon).", "Together these used 56 vCPU-minutes."]}}